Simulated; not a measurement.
{"formula": "SrCa(O2)2", "space_group": "C2", "property": "piezoelectric response", "method": {"name": "r²SCAN, from the Berry phases and stresses of strained cells, the Born charges and the vibrations at Γ, at 0 K", "program": "dft", "known_error": "In our tests of r²SCAN on three crystals like wurtzite, d₃₃ was 2 to 20% from the measured one, and a soft crystal's coefficients, or those whose electrons' and atoms' parts largely cancel, can be much further off."}, "notes": ["The coefficients are the independent ones of one domain, in Voigt's notation, with x along a and y in the plane of a and b. e is for a held strain, and d for a free crystal.", "The remaining notes are on the crystal's structure and ground state.", "The gap in r²SCAN is typically 20 to 30% too narrow, by our tests."], "caution": "Some of these results are doubtful; see the notes after them.", "structure": {"cell": {"a": 7.008, "b": 3.729, "c": 7.229, "beta": 118.41}, "sites": [["Sr", "2a", 0, 0, 0], ["Ca", "2b", 0, 0.2978, 0.5], ["O", "4c", 0.2298, -0.0021, 0.8198], ["O", "4c", 0.2502, 0.7995, 0.6507]], "relaxed_in": "r²SCAN", "starting_structure": "a calculated one from the Open Quantum Materials Database"}, "values": {"largest_longitudinal_e_C_per_m2": 0.12, "largest_longitudinal_d_pC_per_N": 1.1, "largest_shear_d_pC_per_N": 2.0, "size_of_hydrostatic_d_pC_per_N": 1.0, "largest_longitudinal_g_mV_m_per_N": 15.0, "largest_thickness_coupling_k2_percent": 0.1, "largest_shear_thickness_coupling_k2_percent": 0.2, "largest_clamped_film_e31f_C_per_m2": 0.06, "largest_harvesting_figure_GPa": 0.0, "e_C_per_m2": {"e14": -0.01, "e16": -0.06, "e21": -0.1, "e22": -0.09, "e23": -0.06, "e25": 0.0, "e34": -0.01, "e36": -0.03}, "d_pC_per_N": {"d14": -0.2, "d16": -1.8, "d21": -0.4, "d22": -0.5, "d23": 0.0, "d25": -0.2, "d34": -0.2, "d36": -1.0}, "elastic_constants_GPa": {"C11": 151, "C12": 68.2, "C13": 74.4, "C22": 121, "C23": 48.2, "C33": 136, "C44": 47.7, "C55": 48.9, "C66": 32.8, "C15": 3.3, "C25": -13.1, "C35": -4.1, "C46": 1.4}}, "ground_state": {"method": "r²SCAN", "program": "dft", "energy_above_hull_meV_per_atom": 18, "magnetic_order": "none"}, "notes_on_the_results": {"notes": ["The longitudinal e is largest in size along (x, y, z) = (0.64, 0.74, 0.20), at −0.12 C/m². Of that, 0.00 comes from the electrons with the atoms held, and −0.12 from the atoms' shifts, to which the vibration at 248 cm⁻¹ (69% O and 22% Ca, by kinetic energy) gives −0.18.", "A plate's most nearly longitudinal thickness vibration has a coupling k² of up to 0.1%, with the plate's normal along (x, y, z) = (0.59, 0.79, 0.20). Along it, the static permittivity with the cell held is 8.0, and the stiffness against stretching is 130 GPa. A shear thickness vibration's k² is up to 0.2%, with the normal along (x, y, z) = (0.95, 0.00, 0.31). Its motion is along (x, y, z) = (0.00, 1.00, 0.00), with an e of 0.07 C/m² in size and a stiffness at zero field of 35.0 GPa. The static permittivity along that normal is 7.9.", "In a film that its substrate holds in the plane, the transverse coefficient e₃₁,f, which is the charge on its faces for a stretch in the plane, is up to 0.06 C/m² in size, with the film's normal along (x, y, z) = (0.76, 0.37, 0.54). With that normal, e₃₁,f is +0.06 C/m² for a stretch along (x, y, z) = (−0.58, 0.77, 0.28), against −0.01 for one across that. Of the +0.06, −0.01 comes from the electrons with the atoms held, and +0.07 from the atoms' shifts, to which the vibration at 243 cm⁻¹ (83% O and 11% Sr, by kinetic energy) gives +0.19. The harvesting figure e₃₁,f²/ε is under 0.1 GPa.", "In size, the largest longitudinal d is 1.1 pC/N, along (x, y, z) = (0.72, 0.65, 0.23). The largest voltage coefficient g of a plate with electrodes on its faces, which is d over the free crystal's permittivity, both along its normal, is 15.0 mV m/N, along (x, y, z) = (0.72, 0.65, 0.25). The largest shear coefficient of any cut is 2.0 pC/N in size, with the field along (x, y, z) = (0.95, 0.00, 0.32), and the shear in a plane that contains the field. The hydrostatic coefficient, which is the polarisation that an equal pressure on all sides gives, is 1.0 pC/N in size. For a field along the polar axis, in whichever sense gives the larger result, the least of the three principal strain coefficients is 0.0 pC/N. That is no further from zero than its error of 0.8 pC/N, so its sign isn't settled."]}, "run_times": {"this_property": ["r²SCAN DFPT Γ-point phonons, permittivity and Born charges with their ground state (6 atoms, 120 k-points, further k-points of its own for the field's response): 28 s on 4 vCPUs (Intel Xeon Platinum 8488C).", "r²SCAN single point with Berry-phase polarisation, 9 runs (6 atoms, 7×7×7 k-mesh): 13 to 38 s each on 4 vCPUs, summing to 2.8 min.", "Together these used 13 vCPU-minutes."]}}